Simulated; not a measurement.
{"material": "NbGa₃ on diamond(110)", "family": "contacts to diamond", "design": {"semiconductor": "diamond", "face": "(110)", "contact": "NbGa3", "termination": null}, "name": "NbGa₃ on diamond(110)", "semiconductor": "diamond", "semiconductor_face": "(110)", "contact": "NbGa3", "contact_structure": "relaxed from COD 8107412", "contact_space_group": "I4/mmm", "spin": "none, so any magnetic order is left out", "terminating_element": null, "segregated_element": null, "method": "Periodic cells of alternating semiconductor and contact, each with two interfaces and its own orientation of the contact, which takes the strain. The learned potential PET-MAD chose each cell's endings and arrangement. Our DFT code then relaxed all but the semiconductor's middle in r²SCAN (PAW, 480 eV). A barrier joins r²SCAN's Fermi level to the bulk's HSE06 band edges through the electrostatic potential in that middle, with spin–orbit coupling in the valence edge. It and the interface energy are means of the cell's two interfaces. The interface energy is against the bulk semiconductor and the strained contact, whose strain energy is the learned potential's, at the chemical potentials given, which are in the middle of any range that is left free, and against the pure element for any added atoms. That with no reservoir has each cell at the potentials that favour it least, of those that the two crystals allow. A relaxation has settled once its forces are under 0.12 eV/Å and the next step promises under 0.03 eV, or once they are under 0.35 eV/Å and two steps have gained under 0.03 eV.", "check_against_measurements": {"summary": "This method failed its comparison with measurements on such contacts. Against published hole barriers of 38 contacts on bare or terminated diamond, it was 0.62 eV off (root mean square), and 0.31 eV too high on average. The difference between two contacts or terminations was 0.66 eV off, which ties with the 0.67 eV of predicting none. Compounds and interface energies are unchecked. That comparison came before terminated faces were made to keep their order, and a rerun of most of those cases was no better. The calculated gap is 5.30 eV, against a measured 5.47 (as quoted by Baumann and Nemanich, Journal of Applied Physics 83, 2072, 1998). So these values are this method's, and aren't known to be a real contact's.", "properties": {}}, "notes": ["every interface is clean and at 0 K; the search lets the outer 3 to 4 Å of each crystal mix, which for a reactive metal can take up most or all of the contact, as that may be only 11 Å thick", "the search is short and can miss the lowest arrangement, and the barriers have no image lowering or band bending", "the k-mesh is shifted to leave out the zone's centre, so states at a band's very edge aren't sampled; a negative barrier means that the Fermi level lies in the band, and its size is rough", "VASP supplied the band edges' small steps from the k-mesh to the true extrema, and the spin–orbit shift"], "caution": "Some of these results are doubtful; see the notes after them.", "electron_barrier_eV": 4.18, "hole_barrier_eV": 1.12, "hse06_band_gap_eV": 5.3, "interface_energy_J_per_m2": 3.76, "interface_energy_with_no_reservoir_J_per_m2": 3.89, "values_are": "means over the cells", "cells_without_a_result": 0, "barrier_standard_error_eV": 0.14, "barrier_standard_error_is": "from these cells' scatter", "chemical_potentials_against_the_elements_eV": {"C": 0.0, "Nb": -0.69, "Ga": -0.23}, "cells": [{"contact_face": "(112)", "contact_strains_percent": [-0.4, -1.6], "area_angstrom2": 53.8, "formula": "C168Ga33Nb11", "electron_barrier_eV": 4.45, "hole_barrier_eV": 0.85, "interface_energy_J_per_m2": 3.98, "rough_electron_barriers_at_the_semiconductors_upper_and_lower_faces_from_the_field_in_its_middle_eV": [4.5, 4.39], "k_mesh": [6, 4, 1], "largest_force_eV_per_angstrom": 0.338, "relaxation_settled": true, "thickest_mixed_layer_angstrom": 0.0, "contact_atoms": 44, "contact_atoms_over_3.6_angstrom_from_the_semiconductors": 32, "structure_from_the_learned_potential": {"lattice_angstrom": [[5.035, 0.0, 0.0], [0.0, 10.682, 0.0], [1.645, 1.752, 31.114]], "species": ["Ga", "Nb", "Ga", "Ga", "Ga", "Ga", "Nb", "Ga", "Nb", "Nb", "Ga", "Ga", "Ga", "Ga", "C", "C", "C", "C", "C", "C", "C", "C", "C", "C", "C", "C", "C", "C", "C", "C", "C", "C", "C", "C", "C", "C", "C", "C", "C", "C", "C", "C", "C", "C", "C", "C", "C", "C", "C", "C", "C", "C", "C", "C", "C", "C", "C", "C", "C", "C", "C", "C", "C", "C", "C", "C", "C", "C", "C", "C", "C", "C", "C", "C", "C", "C", "C", "C", "C", "C", "C", "C", "C", "C", "C", "C", "C", "C", "C", "C", "C", "C", "C", "C", "C", "C", "C", "C", "C", "C", "C", "C", "C", "C", "C", "C", "C", "C", "C", "C", "C", "C", "C", "C", "C", "C", "C", "C", "C", "C", "C", "C", "C", "C", "C", "C", "C", "C", "C", "C", "C", "C", "C", "C", "C", "C", "C", "C", "C", "C", "C", "C", "C", "C", "C", "C", "C", "C", "C", "C", "C", "C", "C", "C", "C", "C", "C", "C", "C", "C", "C", "C", "C", "C", "C", "C", "C", "C", "C", "C", "C", "C", "C", "C", "C", "C", "C", "C", "C", "C", "C", "C", "Ga", "Ga", "Ga", "Ga", "Ga", "Nb", "Nb", "Ga", "Ga", "Ga", "Nb", "Ga", "Ga", "Ga", "Ga", "Ga", "Ga", "Ga", "Ga", "Ga", "Nb", "Nb", "Ga", "Ga", "Ga", "Ga", "Ga", "Ga", "Nb", "Nb"], "cartesian_positions_angstrom": [[2.551, 3.208, -12.263], [4.997, 1.817, -12.296], [2.541, 5.909, -12.134], [4.762, 9.78, -12.051], [2.478, 0.608, -12.075], [2.408, 8.527, -11.96], [5.039, 7.056, -12.109], [0.04, 4.414, -11.892], [1.267, 2.63, -9.925], [1.223, 10.15, -9.911], [3.729, 9.268, -9.718], [3.812, 1.96, -9.808], [1.296, 6.008, -9.715], [3.851, 5.93, -9.697], [1.264, 4.408, -8.238], [3.788, 4.43, -8.227], [1.258, 8.049, -8.224], [0.007, 3.567, -8.209], [2.532, 3.574, -8.209], [3.788, 7.989, -8.177], [2.515, 7.186, -8.175], [1.253, 0.874, -8.174], [0.014, 7.177, -8.158], [3.774, 0.846, -8.139], [2.515, 0.014, -8.134], [5.029, 0.012, -8.125], [2.521, 6.222, -6.961], [1.266, 5.35, -6.957], [0.01, 6.23, -6.95], [3.787, 5.342, -6.956], [5.033, 2.666, -6.944], [2.529, 2.676, -6.942], [1.262, 1.803, -6.938], [3.777, 8.898, -6.906], [3.774, 1.779, -6.925], [1.261, 8.903, -6.925], [5.039, 9.775, -6.908], [2.518, 9.774, -6.916], [1.259, 4.442, -5.686], [2.512, 7.112, -5.672], [0.001, 3.557, -5.671], [2.52, 3.568, -5.674], [3.781, 4.45, -5.677], [1.259, 8.01, -5.66], [0.002, 7.12, -5.665], [3.77, 8.001, -5.66], [0.002, 10.681, -5.652], [2.511, 10.677, -5.653], [3.774, 0.885, -5.657], [1.258, 0.891, -5.669], [1.254, 5.333, -4.416], [3.774, 8.896, -4.397], [2.513, 6.223, -4.405], [3.776, 1.779, -4.407], [5.036, 6.229, -4.406], [3.777, 5.338, -4.408], [5.035, 2.666, -4.402], [1.254, 8.899, -4.397], [2.519, 2.671, -4.41], [1.26, 1.78, -4.41], [5.032, 9.791, -4.396], [2.514, 9.788, -4.394], [0.0, 7.121, -3.147], [3.777, 4.451, -3.147], [0.0, 0.0, -3.147], [3.777, 8.011, -3.147], [0.0, 3.561, -3.147], [3.777, 0.89, -3.147], [2.518, 7.121, -3.147], [1.259, 4.451, -3.147], [2.518, 0.0, -3.147], [1.259, 8.011, -3.147], [2.518, 3.561, -3.147], [1.259, 0.89, -3.147], [1.259, 8.902, -1.888], [0.0, 6.231, -1.888], [1.259, 1.78, -1.888], [0.0, 9.792, -1.888], [1.259, 5.341, -1.888], [0.0, 2.67, -1.888], [3.777, 8.902, -1.888], [2.518, 6.231, -1.888], [3.777, 1.78, -1.888], [2.518, 9.792, -1.888], [3.777, 5.341, -1.888], [2.518, 2.67, -1.888], [2.518, 0.0, -0.629], [1.259, 8.011, -0.629], [2.518, 3.561, -0.629], [1.259, 0.89, -0.629], [2.518, 7.121, -0.629], [1.259, 4.451, -0.629], [0.0, 0.0, -0.629], [3.777, 8.011, -0.629], [0.0, 3.561, -0.629], [3.777, 0.89, -0.629], [0.0, 7.121, -0.629], [3.777, 4.451, -0.629], [3.777, 1.78, 0.629], [2.518, 9.792, 0.629], [3.777, 5.341, 0.629], [2.518, 2.67, 0.629], [3.777, 8.902, 0.629], [2.518, 6.231, 0.629], [1.259, 1.78, 0.629], [0.0, 9.792, 0.629], [1.259, 5.341, 0.629], [0.0, 2.67, 0.629], [1.259, 8.902, 0.629], [0.0, 6.231, 0.629], [0.0, 3.561, 1.888], [3.777, 0.89, 1.888], [0.0, 7.121, 1.888], [3.777, 4.451, 1.888], [0.0, 0.0, 1.888], [3.777, 8.011, 1.888], [2.518, 3.561, 1.888], [1.259, 0.89, 1.888], [2.518, 7.121, 1.888], [1.259, 4.451, 1.888], [2.518, 0.0, 1.888], [1.259, 8.011, 1.888], [1.259, 5.341, 3.147], [0.0, 2.67, 3.147], [1.259, 8.902, 3.147], [0.0, 6.231, 3.147], [1.259, 1.78, 3.147], [0.0, 9.792, 3.147], [3.777, 5.341, 3.147], [2.518, 2.67, 3.147], [3.777, 8.902, 3.147], [2.518, 6.231, 3.147], [3.777, 1.78, 3.147], [2.518, 9.792, 3.147], [2.522, 3.56, 4.394], [3.782, 4.45, 4.394], [5.042, 7.117, 4.414], [2.523, 7.125, 4.4], [1.264, 4.45, 4.393], [5.042, 3.558, 4.405], [3.783, 0.885, 4.401], [1.263, 8.011, 4.403], [1.263, 0.889, 4.402], [2.52, 10.682, 4.41], [0.007, -0.002, 4.407], [3.784, 8.009, 4.402], [3.78, 5.349, 5.647], [2.527, 2.664, 5.65], [3.784, 1.776, 5.658], [1.267, 5.341, 5.658], [2.519, 6.236, 5.653], [1.26, 1.779, 5.663], [5.038, 2.664, 5.656], [5.042, 6.227, 5.672], [1.259, 8.906, 5.666], [2.521, 9.787, 5.673], [5.034, 9.784, 5.674], [3.775, 8.898, 5.673], [3.781, 4.459, 6.902], [5.035, 3.576, 6.906], [2.533, 3.576, 6.898], [1.266, 4.438, 6.911], [3.78, 0.884, 6.932], [1.268, 0.876, 6.943], [1.247, 8.009, 6.928], [2.5, 7.127, 6.929], [2.52, -0.004, 6.946], [5.032, 7.132, 6.942], [3.764, 8.008, 6.943], [5.034, -0.002, 6.956], [2.511, 6.178, 8.127], [0.01, 2.665, 8.132], [2.536, 2.667, 8.122], [1.277, 1.847, 8.148], [3.79, 1.818, 8.154], [3.78, 5.38, 8.159], [5.047, 6.187, 8.165], [2.503, 9.765, 8.197], [1.261, 5.302, 8.216], [1.255, 8.901, 8.21], [5.035, 9.755, 8.209], [3.768, 8.926, 8.237], [1.496, 0.346, 9.65], [1.245, 7.33, 9.657], [3.719, 7.417, 9.678], [3.966, 0.581, 9.776], [3.811, 4.15, 9.743], [1.287, 3.384, 9.875], [2.518, 6.273, 12.049], [2.461, 8.896, 11.927], [0.067, 4.922, 11.934], [5.06, 2.2, 12.052], [2.517, 0.82, 12.128], [5.011, 7.534, 12.09], [2.749, 3.536, 12.027], [5.04, 10.24, 12.161], [1.42, 7.572, 14.367], [1.397, 2.226, 14.355], [1.39, 4.87, 14.301], [1.423, 10.214, 14.433], [3.948, 6.223, 14.356], [3.945, 0.88, 14.372], [3.918, 3.556, 14.37], [3.923, 8.891, 14.363], [2.757, 4.898, 16.611], [2.787, 10.242, 16.756], [2.77, 2.191, 16.678], [2.77, 7.545, 16.688], [0.202, 3.543, 16.632], [0.25, 8.887, 16.701], [0.244, 0.872, 16.658], [0.275, 6.219, 16.716]]}, "structure_relaxed_in_r2scan": {"lattice_angstrom": [[5.035, 0.0, 0.0], [0.0, 10.682, 0.0], [1.672, 1.543, 31.032]], "species": ["Ga", "Nb", "Ga", "Ga", "Ga", "Ga", "Nb", "Ga", "Nb", "Nb", "Ga", "Ga", "Ga", "Ga", "C", "C", "C", "C", "C", "C", "C", "C", "C", "C", "C", "C", "C", "C", "C", "C", "C", "C", "C", "C", "C", "C", "C", "C", "C", "C", "C", "C", "C", "C", "C", "C", "C", "C", "C", "C", "C", "C", "C", "C", "C", "C", "C", "C", "C", "C", "C", "C", "C", "C", "C", "C", "C", "C", "C", "C", "C", "C", "C", "C", "C", "C", "C", "C", "C", "C", "C", "C", "C", "C", "C", "C", "C", "C", "C", "C", "C", "C", "C", "C", "C", "C", "C", "C", "C", "C", "C", "C", "C", "C", "C", "C", "C", "C", "C", "C", "C", "C", "C", "C", "C", "C", "C", "C", "C", "C", "C", "C", "C", "C", "C", "C", "C", "C", "C", "C", "C", "C", "C", "C", "C", "C", "C", "C", "C", "C", "C", "C", "C", "C", "C", "C", "C", "C", "C", "C", "C", "C", "C", "C", "C", "C", "C", "C", "C", "C", "C", "C", "C", "C", "C", "C", "C", "C", "C", "C", "C", "C", "C", "C", "C", "C", "C", "C", "C", "C", "C", "C", "Ga", "Ga", "Ga", "Ga", "Ga", "Nb", "Nb", "Ga", "Ga", "Ga", "Nb", "Ga", "Ga", "Ga", "Ga", "Ga", "Ga", "Ga", "Ga", "Ga", "Nb", "Nb", "Ga", "Ga", "Ga", "Ga", "Ga", "Ga", "Nb", "Nb"], "cartesian_positions_angstrom": [[2.486, 3.365, -12.197], [4.938, 1.962, -12.246], [2.46, 6.004, -12.103], [4.821, 9.968, -12.044], [2.369, 0.702, -12.033], [2.367, 8.635, -11.954], [4.948, 7.245, -12.016], [-0.041, 4.565, -11.819], [1.27, 2.67, -9.893], [1.246, 10.126, -9.868], [3.793, 9.071, -9.818], [3.815, 1.837, -9.814], [1.194, 6.058, -9.678], [3.75, 5.872, -9.676], [1.262, 4.402, -8.225], [3.784, 4.419, -8.216], [1.258, 8.056, -8.217], [0.008, 3.567, -8.188], [2.53, 3.571, -8.188], [3.776, 7.982, -8.167], [2.505, 7.169, -8.169], [1.256, 0.869, -8.184], [0.009, 7.164, -8.148], [3.772, 0.833, -8.13], [2.518, 0.021, -8.106], [5.025, 0.019, -8.104], [2.517, 6.218, -6.95], [1.264, 5.344, -6.939], [0.015, 6.225, -6.94], [3.789, 5.338, -6.941], [5.037, 2.662, -6.942], [2.529, 2.665, -6.939], [1.266, 1.797, -6.931], [3.776, 8.896, -6.915], [3.78, 1.776, -6.919], [1.259, 8.901, -6.92], [5.038, 9.774, -6.909], [2.512, 9.775, -6.911], [1.272, 4.441, -5.677], [2.525, 7.115, -5.669], [0.01, 3.56, -5.676], [2.528, 3.552, -5.667], [3.783, 4.444, -5.676], [1.266, 8.0, -5.666], [0.006, 7.116, -5.662], [3.782, 8.005, -5.659], [-0.0, 10.68, -5.653], [2.527, 10.682, -5.657], [3.782, 0.896, -5.649], [1.263, 0.883, -5.671], [1.262, 5.34, -4.41], [3.778, 8.904, -4.401], [2.522, 6.225, -4.41], [3.783, 1.788, -4.398], [5.038, 6.227, -4.406], [3.781, 5.336, -4.412], [5.042, 2.677, -4.41], [1.263, 8.899, -4.407], [2.517, 2.667, -4.402], [1.258, 1.778, -4.412], [5.04, 9.79, -4.401], [2.518, 9.792, -4.403], [0.0, 7.121, -3.147], [3.777, 4.451, -3.147], [0.0, 0.0, -3.147], [3.777, 8.011, -3.147], [0.0, 3.561, -3.147], [3.777, 0.89, -3.147], [2.518, 7.121, -3.147], [1.259, 4.451, -3.147], [2.518, 0.0, -3.147], [1.259, 8.011, -3.147], [2.518, 3.561, -3.147], [1.259, 0.89, -3.147], [1.259, 8.902, -1.888], [0.0, 6.231, -1.888], [1.259, 1.78, -1.888], [0.0, 9.792, -1.888], [1.259, 5.341, -1.888], [0.0, 2.67, -1.888], [3.777, 8.902, -1.888], [2.518, 6.231, -1.888], [3.777, 1.78, -1.888], [2.518, 9.792, -1.888], [3.777, 5.341, -1.888], [2.518, 2.67, -1.888], [2.518, 0.0, -0.629], [1.259, 8.011, -0.629], [2.518, 3.561, -0.629], [1.259, 0.89, -0.629], [2.518, 7.121, -0.629], [1.259, 4.451, -0.629], [0.0, 0.0, -0.629], [3.777, 8.011, -0.629], [0.0, 3.561, -0.629], [3.777, 0.89, -0.629], [0.0, 7.121, -0.629], [3.777, 4.451, -0.629], [3.777, 1.78, 0.629], [2.518, 9.792, 0.629], [3.777, 5.341, 0.629], [2.518, 2.67, 0.629], [3.777, 8.902, 0.629], [2.518, 6.231, 0.629], [1.259, 1.78, 0.629], [0.0, 9.792, 0.629], [1.259, 5.341, 0.629], [0.0, 2.67, 0.629], [1.259, 8.902, 0.629], [0.0, 6.231, 0.629], [0.0, 3.561, 1.888], [3.777, 0.89, 1.888], [0.0, 7.121, 1.888], [3.777, 4.451, 1.888], [0.0, 0.0, 1.888], [3.777, 8.011, 1.888], [2.518, 3.561, 1.888], [1.259, 0.89, 1.888], [2.518, 7.121, 1.888], [1.259, 4.451, 1.888], [2.518, 0.0, 1.888], [1.259, 8.011, 1.888], [1.259, 5.341, 3.147], [0.0, 2.67, 3.147], [1.259, 8.902, 3.147], [0.0, 6.231, 3.147], [1.259, 1.78, 3.147], [0.0, 9.792, 3.147], [3.777, 5.341, 3.147], [2.518, 2.67, 3.147], [3.777, 8.902, 3.147], [2.518, 6.231, 3.147], [3.777, 1.78, 3.147], [2.518, 9.792, 3.147], [2.515, 3.563, 4.403], [3.775, 4.451, 4.4], [5.036, 7.126, 4.408], [2.517, 7.123, 4.409], [1.257, 4.454, 4.409], [5.036, 3.563, 4.399], [3.78, 0.891, 4.408], [1.26, 8.014, 4.408], [1.258, 0.894, 4.412], [2.518, 10.689, 4.401], [0.002, 0.001, 4.412], [3.775, 8.013, 4.41], [3.78, 5.348, 5.655], [2.518, 2.674, 5.658], [3.772, 1.778, 5.664], [1.26, 5.349, 5.672], [2.518, 6.233, 5.666], [1.256, 1.787, 5.672], [5.03, 2.673, 5.653], [5.036, 6.236, 5.667], [1.259, 8.908, 5.668], [2.517, 9.799, 5.664], [5.035, 9.789, 5.676], [3.774, 8.905, 5.678], [3.776, 4.46, 6.91], [5.033, 3.578, 6.907], [2.524, 3.578, 6.916], [1.256, 4.446, 6.927], [3.772, 0.88, 6.93], [1.26, 0.876, 6.931], [1.238, 8.017, 6.927], [2.496, 7.139, 6.932], [2.512, -0.006, 6.94], [5.028, 7.128, 6.942], [3.763, 8.015, 6.946], [5.03, 0.0, 6.957], [2.496, 6.187, 8.131], [-0.01, 2.665, 8.114], [2.539, 2.661, 8.131], [1.271, 1.849, 8.159], [3.787, 1.814, 8.162], [3.762, 5.38, 8.145], [5.031, 6.191, 8.169], [2.479, 9.78, 8.201], [1.247, 5.305, 8.229], [1.241, 8.899, 8.206], [5.018, 9.757, 8.208], [3.747, 8.933, 8.235], [1.549, 0.334, 9.648], [1.274, 7.363, 9.643], [3.76, 7.461, 9.677], [4.012, 0.608, 9.78], [3.703, 4.281, 9.771], [1.214, 3.375, 9.836], [2.546, 6.204, 12.013], [2.61, 8.864, 11.832], [0.078, 4.867, 11.914], [5.065, 2.154, 11.998], [2.545, 0.786, 12.131], [5.056, 7.493, 12.049], [2.686, 3.464, 11.981], [5.091, 10.162, 12.065], [1.41, 7.511, 14.32], [1.39, 2.172, 14.333], [1.379, 4.817, 14.286], [1.428, 10.156, 14.38], [3.938, 6.162, 14.304], [3.993, 0.81, 14.328], [3.897, 3.491, 14.332], [3.911, 8.824, 14.376], [2.721, 4.848, 16.592], [2.754, 10.188, 16.688], [2.747, 2.155, 16.631], [2.728, 7.496, 16.669], [0.176, 3.499, 16.606], [0.235, 8.836, 16.691], [0.222, 0.828, 16.66], [0.248, 6.168, 16.659]]}}, {"contact_face": "(001)", "contact_strains_percent": [-0.4, -6.1], "area_angstrom2": 53.8, "formula": "C168Ga40Nb16", "electron_barrier_eV": 4.02, "hole_barrier_eV": 1.28, "interface_energy_J_per_m2": 3.46, "k_mesh": [4, 4, 1], "largest_force_eV_per_angstrom": 0.286, "relaxation_settled": true, "thickest_mixed_layer_angstrom": 0.0, "contact_atoms": 56, "contact_atoms_over_3.6_angstrom_from_the_semiconductors": 40, "structure_from_the_learned_potential": {"lattice_angstrom": [[0.0, 7.121, 0.0], [-7.553, 0.0, 0.0], [-3.162, -3.56, 33.762]], "species": ["Ga", "Ga", "Ga", "Ga", "Ga", "Ga", "Ga", "Ga", "Nb", "Nb", "Nb", "Nb", "Ga", "Ga", "Ga", "Ga", "C", "C", "C", "C", "C", "C", "C", "C", "C", "C", "C", "C", "C", "C", "C", "C", "C", "C", "C", "C", "C", "C", "C", "C", "C", "C", "C", "C", "C", "C", "C", "C", "C", "C", "C", "C", "C", "C", "C", "C", "C", "C", "C", "C", "C", "C", "C", "C", "C", "C", "C", "C", "C", "C", "C", "C", "C", "C", "C", "C", "C", "C", "C", "C", "C", "C", "C", "C", "C", "C", "C", "C", "C", "C", "C", "C", "C", "C", "C", "C", "C", "C", "C", "C", "C", "C", "C", "C", "C", "C", "C", "C", "C", "C", "C", "C", "C", "C", "C", "C", "C", "C", "C", "C", "C", "C", "C", "C", "C", "C", "C", "C", "C", "C", "C", "C", "C", "C", "C", "C", "C", "C", "C", "C", "C", "C", "C", "C", "C", "C", "C", "C", "C", "C", "C", "C", "C", "C", "C", "C", "C", "C", "C", "C", "C", "C", "C", "C", "C", "C", "C", "C", "C", "C", "C", "C", "C", "C", "C", "C", "C", "C", "C", "C", "C", "C", "C", "C", "Ga", "Ga", "Ga", "Ga", "Nb", "Nb", "Nb", "Nb", "Ga", "Ga", "Ga", "Ga", "Ga", "Ga", "Ga", "Ga", "Ga", "Ga", "Ga", "Ga", "Nb", "Nb", "Nb", "Nb", "Ga", "Ga", "Ga", "Ga", "Ga", "Ga", "Ga", "Ga", "Ga", "Ga", "Ga", "Ga", "Nb", "Nb", "Nb", "Nb"], "cartesian_positions_angstrom": [[-1.254, 0.476, -13.726], [-1.246, 4.037, -13.727], [-5.022, 3.979, -13.725], [-3.139, 2.228, -13.729], [-5.031, 0.419, -13.725], [-6.915, 5.787, -13.729], [-6.915, 2.227, -13.663], [-3.139, 5.789, -13.662], [-4.951, 2.162, -11.524], [-1.177, 5.848, -11.522], [-1.327, 2.287, -11.524], [-5.102, 5.723, -11.526], [-6.915, 3.939, -11.058], [-6.906, 0.504, -11.053], [-3.142, 4.068, -11.051], [-3.132, 0.382, -11.055], [-6.28, 1.795, -9.41], [-3.794, 5.366, -9.413], [-3.784, 1.809, -9.398], [-2.513, 6.198, -9.412], [-0.01, 2.628, -9.413], [-6.283, 5.36, -9.404], [-0.004, 6.187, -9.401], [-2.508, 2.634, -9.406], [-5.035, 2.604, -9.362], [-1.26, 5.399, -9.361], [-1.261, 1.83, -9.365], [-5.042, 6.17, -9.365], [-3.778, 0.869, -8.186], [-5.032, 0.005, -8.189], [-7.552, 0.013, -8.194], [-6.289, 0.867, -8.184], [-2.52, 0.01, -8.189], [-1.26, 0.869, -8.193], [-1.257, 4.435, -8.192], [-5.032, 3.564, -8.189], [-2.516, 3.572, -8.192], [-0.003, 3.566, -8.193], [-3.775, 4.43, -8.192], [-6.294, 4.422, -8.19], [0.001, 6.228, -6.93], [-6.295, 1.769, -6.921], [-2.516, 2.675, -6.923], [-1.261, 1.78, -6.929], [-3.78, 5.337, -6.93], [-2.519, 6.228, -6.923], [-3.771, 1.777, -6.924], [-6.296, 5.331, -6.927], [-7.552, 2.664, -6.927], [-5.04, 6.225, -6.918], [-1.259, 5.341, -6.923], [-5.036, 2.658, -6.922], [-1.267, 0.892, -5.67], [-2.522, 3.563, -5.663], [-3.785, 4.449, -5.667], [-6.295, 4.442, -5.666], [-6.298, 0.882, -5.66], [-0.009, -0.003, -5.669], [-2.525, 7.12, -5.663], [-0.003, 3.552, -5.665], [-5.039, 7.111, -5.659], [-3.785, 0.888, -5.664], [-5.038, 3.548, -5.666], [-1.259, 4.45, -5.668], [-6.301, 5.335, -4.409], [-0.003, 6.23, -4.407], [-1.264, 1.773, -4.407], [-2.517, 2.672, -4.406], [-3.78, 5.338, -4.408], [-0.008, 2.669, -4.402], [-6.301, 1.78, -4.406], [-3.775, 1.781, -4.406], [-2.521, 6.227, -4.406], [-1.261, 5.337, -4.407], [-5.042, 6.224, -4.399], [-5.038, 2.668, -4.403], [0.0, 0.0, -3.147], [-1.259, 4.451, -3.147], [0.0, 3.561, -3.147], [-1.259, 0.89, -3.147], [-5.036, 0.0, -3.147], [-6.294, 4.451, -3.147], [-5.036, 3.561, -3.147], [-6.294, 0.89, -3.147], [-2.518, 0.0, -3.147], [-3.777, 4.451, -3.147], [-2.518, 3.561, -3.147], [-3.777, 0.89, -3.147], [-6.294, 1.78, -1.888], [0.0, 6.231, -1.888], [-6.294, 5.341, -1.888], [0.0, 2.67, -1.888], [-3.777, 1.78, -1.888], [-5.036, 6.231, -1.888], [-3.777, 5.341, -1.888], [-5.036, 2.67, -1.888], [-1.259, 1.78, -1.888], [-2.518, 6.231, -1.888], [-1.259, 5.341, -1.888], [-2.518, 2.67, -1.888], [-5.036, 3.561, -0.629], [-6.294, 0.89, -0.629], [-5.036, 0.0, -0.629], [-6.294, 4.451, -0.629], [-2.518, 3.561, -0.629], [-3.777, 0.89, -0.629], [-2.518, 0.0, -0.629], [-3.777, 4.451, -0.629], [0.0, 3.561, -0.629], [-1.259, 0.89, -0.629], [0.0, 0.0, -0.629], [-1.259, 4.451, -0.629], [-3.777, 5.341, 0.629], [-5.036, 2.67, 0.629], [-3.777, 1.78, 0.629], [-5.036, 6.231, 0.629], [-1.259, 5.341, 0.629], [-2.518, 2.67, 0.629], [-1.259, 1.78, 0.629], [-2.518, 6.231, 0.629], [-6.294, 5.341, 0.629], [-7.553, 2.67, 0.629], [-6.294, 1.78, 0.629], [-7.553, 6.231, 0.629], [-2.518, 0.0, 1.888], [-3.777, 4.451, 1.888], [-2.518, 3.561, 1.888], [-3.777, 0.89, 1.888], [0.0, 0.0, 1.888], [-1.259, 4.451, 1.888], [0.0, 3.561, 1.888], [-1.259, 0.89, 1.888], [-5.036, 0.0, 1.888], [-6.294, 4.451, 1.888], [-5.036, 3.561, 1.888], [-6.294, 0.89, 1.888], [-1.259, 1.78, 3.147], [-2.518, 6.231, 3.147], [-1.259, 5.341, 3.147], [-2.518, 2.67, 3.147], [-6.294, 1.78, 3.147], [-7.553, 6.231, 3.147], [-6.294, 5.341, 3.147], [-7.553, 2.67, 3.147], [-3.777, 1.78, 3.147], [-5.036, 6.231, 3.147], [-3.777, 5.341, 3.147], [-5.036, 2.67, 3.147], [-6.301, 0.889, 4.399], [-2.512, -0.009, 4.411], [-2.522, 3.561, 4.404], [-6.293, 4.451, 4.4], [-7.548, 3.563, 4.407], [-7.557, 0.002, 4.407], [-3.766, 0.884, 4.404], [-1.261, 4.444, 4.404], [-3.779, 4.452, 4.412], [-5.037, 7.132, 4.402], [-1.263, 0.891, 4.409], [-5.038, 3.561, 4.41], [0.0, 2.654, 5.665], [0.005, 6.213, 5.665], [-2.51, 6.214, 5.68], [-3.775, 1.79, 5.666], [-1.261, 1.795, 5.672], [-1.252, 5.351, 5.664], [-3.775, 5.363, 5.672], [-5.038, 6.217, 5.656], [-6.294, 1.791, 5.667], [-2.52, 2.657, 5.672], [-5.032, 2.651, 5.67], [-6.292, 5.348, 5.672], [-2.518, 0.061, 6.842], [-6.295, 4.385, 6.84], [-2.52, 3.614, 6.844], [-6.294, 0.83, 6.839], [-5.042, 3.592, 6.882], [-3.763, 4.419, 6.882], [-7.54, 0.029, 6.88], [-1.267, 0.855, 6.884], [-7.547, 3.586, 6.888], [-5.049, 0.021, 6.885], [-3.769, 0.859, 6.89], [-1.276, 4.424, 6.89], [-4.403, 2.177, 8.528], [-4.41, 5.831, 8.529], [-0.624, 2.27, 8.533], [-0.631, 5.736, 8.532], [-6.236, 3.942, 9.006], [-2.462, 0.507, 9.007], [-6.351, 0.381, 9.005], [-2.576, 4.066, 9.008], [-0.632, 4.011, 11.153], [-4.41, 0.451, 11.153], [-0.631, 0.448, 11.205], [-4.409, 4.008, 11.206], [-6.303, 2.201, 11.211], [-6.294, 5.76, 11.212], [-2.52, 5.818, 11.214], [-2.523, 2.256, 11.214], [-2.522, 0.45, 13.34], [-6.297, 0.445, 13.339], [-2.521, 4.01, 13.34], [-6.298, 4.005, 13.34], [-4.41, 5.79, 13.435], [-0.633, 5.786, 13.434], [-4.411, 2.225, 13.435], [-0.634, 2.23, 13.435], [-2.524, 5.79, 15.618], [-6.3, 5.789, 15.619], [-2.524, 2.229, 15.62], [-6.301, 2.228, 15.618], [-4.412, 0.448, 15.631], [-0.635, 0.447, 15.631], [-4.412, 4.008, 15.63], [-0.636, 4.008, 15.632], [-4.411, 5.791, 17.906], [-0.635, 5.786, 17.908], [-4.412, 2.23, 17.907], [-0.634, 2.225, 17.908], [-6.301, 4.005, 17.817], [-2.525, 4.011, 17.817], [-6.3, 0.451, 17.817], [-2.524, 0.445, 17.817]]}, "structure_relaxed_in_r2scan": {"lattice_angstrom": [[0.0, 7.121, 0.0], [-7.553, 0.0, 0.0], [-3.147, -3.559, 33.7]], "species": ["Ga", "Ga", "Ga", "Ga", "Ga", "Ga", "Ga", "Ga", "Nb", "Nb", "Nb", "Nb", "Ga", "Ga", "Ga", "Ga", "C", "C", "C", "C", "C", "C", "C", "C", "C", "C", "C", "C", "C", "C", "C", "C", "C", "C", "C", "C", "C", "C", "C", "C", "C", "C", "C", "C", "C", "C", "C", "C", "C", "C", "C", "C", "C", "C", "C", "C", "C", "C", "C", "C", "C", "C", "C", "C", "C", "C", "C", "C", "C", "C", "C", "C", "C", "C", "C", "C", "C", "C", "C", "C", "C", "C", "C", "C", "C", "C", "C", "C", "C", "C", "C", "C", "C", "C", "C", "C", "C", "C", "C", "C", "C", "C", "C", "C", "C", "C", "C", "C", "C", "C", "C", "C", "C", "C", "C", "C", "C", "C", "C", "C", "C", "C", "C", "C", "C", "C", "C", "C", "C", "C", "C", "C", "C", "C", "C", "C", "C", "C", "C", "C", "C", "C", "C", "C", "C", "C", "C", "C", "C", "C", "C", "C", "C", "C", "C", "C", "C", "C", "C", "C", "C", "C", "C", "C", "C", "C", "C", "C", "C", "C", "C", "C", "C", "C", "C", "C", "C", "C", "C", "C", "C", "C", "C", "C", "Ga", "Ga", "Ga", "Ga", "Nb", "Nb", "Nb", "Nb", "Ga", "Ga", "Ga", "Ga", "Ga", "Ga", "Ga", "Ga", "Ga", "Ga", "Ga", "Ga", "Nb", "Nb", "Nb", "Nb", "Ga", "Ga", "Ga", "Ga", "Ga", "Ga", "Ga", "Ga", "Ga", "Ga", "Ga", "Ga", "Nb", "Nb", "Nb", "Nb"], "cartesian_positions_angstrom": [[-1.259, 0.488, -13.657], [-1.259, 4.049, -13.657], [-5.035, 3.961, -13.657], [-3.147, 2.224, -13.663], [-5.036, 0.401, -13.657], [-6.924, 5.785, -13.663], [-6.924, 2.225, -13.659], [-3.147, 5.786, -13.659], [-5.033, 2.139, -11.484], [-1.256, 5.871, -11.483], [-1.264, 2.31, -11.482], [-5.04, 5.7, -11.485], [-6.924, 4.002, -11.015], [-6.924, 0.448, -11.014], [-3.148, 4.008, -11.015], [-3.147, 0.441, -11.014], [-6.29, 1.814, -9.394], [-3.786, 5.368, -9.396], [-3.785, 1.807, -9.396], [-2.512, 6.199, -9.392], [-0.01, 2.642, -9.395], [-6.287, 5.369, -9.395], [-0.005, 6.202, -9.394], [-2.515, 2.64, -9.394], [-5.035, 2.616, -9.36], [-1.258, 5.395, -9.359], [-1.261, 1.835, -9.357], [-5.035, 6.178, -9.362], [-3.779, 0.873, -8.192], [-5.039, 0.013, -8.196], [-7.556, 0.012, -8.188], [-6.294, 0.877, -8.192], [-2.515, 0.012, -8.189], [-1.26, 0.872, -8.197], [-1.261, 4.436, -8.197], [-5.037, 3.574, -8.196], [-2.516, 3.573, -8.19], [-0.007, 3.571, -8.188], [-3.78, 4.437, -8.189], [-6.296, 4.435, -8.191], [-0.002, 6.228, -6.926], [-6.296, 1.779, -6.926], [-2.516, 2.666, -6.927], [-1.261, 1.776, -6.926], [-3.778, 5.338, -6.924], [-2.517, 6.227, -6.929], [-3.778, 1.778, -6.928], [-6.292, 5.34, -6.928], [-7.558, 2.666, -6.924], [-5.034, 6.231, -6.922], [-1.26, 5.338, -6.924], [-5.037, 2.665, -6.925], [-1.256, 0.892, -5.661], [-2.514, 3.563, -5.67], [-3.773, 4.453, -5.661], [-6.295, 4.455, -5.664], [-6.292, 0.892, -5.663], [0.002, 0.002, -5.67], [-2.513, 7.121, -5.671], [0.003, 3.562, -5.668], [-5.032, 7.126, -5.664], [-3.771, 0.892, -5.662], [-5.035, 3.565, -5.671], [-1.255, 4.452, -5.661], [-6.289, 5.343, -4.403], [0.006, 6.236, -4.409], [-1.257, 1.785, -4.403], [-2.516, 2.674, -4.409], [-3.772, 5.342, -4.402], [0.002, 2.672, -4.408], [-6.29, 1.784, -4.404], [-3.775, 1.785, -4.404], [-2.514, 6.235, -4.408], [-1.254, 5.345, -4.404], [-5.03, 6.233, -4.406], [-5.032, 2.674, -4.409], [0.0, 0.0, -3.147], [-1.259, 4.451, -3.147], [0.0, 3.561, -3.147], [-1.259, 0.89, -3.147], [-5.036, 0.0, -3.147], [-6.294, 4.451, -3.147], [-5.036, 3.561, -3.147], [-6.294, 0.89, -3.147], [-2.518, 0.0, -3.147], [-3.777, 4.451, -3.147], [-2.518, 3.561, -3.147], [-3.777, 0.89, -3.147], [-6.294, 1.78, -1.888], [0.0, 6.231, -1.888], [-6.294, 5.341, -1.888], [0.0, 2.67, -1.888], [-3.777, 1.78, -1.888], [-5.036, 6.231, -1.888], [-3.777, 5.341, -1.888], [-5.036, 2.67, -1.888], [-1.259, 1.78, -1.888], [-2.518, 6.231, -1.888], [-1.259, 5.341, -1.888], [-2.518, 2.67, -1.888], [-5.036, 3.561, -0.629], [-6.294, 0.89, -0.629], [-5.036, 0.0, -0.629], [-6.294, 4.451, -0.629], [-2.518, 3.561, -0.629], [-3.777, 0.89, -0.629], [-2.518, 0.0, -0.629], [-3.777, 4.451, -0.629], [0.0, 3.561, -0.629], [-1.259, 0.89, -0.629], [0.0, 0.0, -0.629], [-1.259, 4.451, -0.629], [-3.777, 5.341, 0.629], [-5.036, 2.67, 0.629], [-3.777, 1.78, 0.629], [-5.036, 6.231, 0.629], [-1.259, 5.341, 0.629], [-2.518, 2.67, 0.629], [-1.259, 1.78, 0.629], [-2.518, 6.231, 0.629], [-6.294, 5.341, 0.629], [-7.553, 2.67, 0.629], [-6.294, 1.78, 0.629], [-7.553, 6.231, 0.629], [-2.518, 0.0, 1.888], [-3.777, 4.451, 1.888], [-2.518, 3.561, 1.888], [-3.777, 0.89, 1.888], [0.0, 0.0, 1.888], [-1.259, 4.451, 1.888], [0.0, 3.561, 1.888], [-1.259, 0.89, 1.888], [-5.036, 0.0, 1.888], [-6.294, 4.451, 1.888], [-5.036, 3.561, 1.888], [-6.294, 0.89, 1.888], [-1.259, 1.78, 3.147], [-2.518, 6.231, 3.147], [-1.259, 5.341, 3.147], [-2.518, 2.67, 3.147], [-6.294, 1.78, 3.147], [-7.553, 6.231, 3.147], [-6.294, 5.341, 3.147], [-7.553, 2.67, 3.147], [-3.777, 1.78, 3.147], [-5.036, 6.231, 3.147], [-3.777, 5.341, 3.147], [-5.036, 2.67, 3.147], [-6.296, 0.89, 4.406], [-2.515, 0.001, 4.404], [-2.518, 3.563, 4.402], [-6.293, 4.451, 4.407], [-7.551, 3.562, 4.408], [-7.554, 0.001, 4.408], [-3.771, 0.89, 4.409], [-1.26, 4.449, 4.406], [-3.776, 4.449, 4.407], [-5.036, 7.127, 4.404], [-1.26, 0.894, 4.412], [-5.037, 3.559, 4.41], [0.004, 2.655, 5.67], [-0.001, 6.217, 5.671], [-2.52, 6.217, 5.676], [-3.773, 1.798, 5.669], [-1.264, 1.799, 5.675], [-1.264, 5.356, 5.667], [-3.776, 5.356, 5.668], [-5.037, 6.22, 5.665], [-6.295, 1.795, 5.677], [-2.52, 2.66, 5.674], [-5.039, 2.655, 5.674], [-6.294, 5.36, 5.678], [-2.521, 0.057, 6.837], [-6.297, 4.396, 6.837], [-2.518, 3.617, 6.839], [-6.297, 0.836, 6.839], [-5.04, 3.594, 6.874], [-3.769, 4.426, 6.874], [-7.549, 0.029, 6.875], [-1.266, 0.862, 6.875], [-7.552, 3.593, 6.871], [-5.045, 0.029, 6.872], [-3.774, 0.864, 6.872], [-1.269, 4.428, 6.875], [-4.408, 2.225, 8.493], [-4.408, 5.79, 8.493], [-0.631, 2.229, 8.492], [-0.631, 5.786, 8.494], [-6.294, 3.922, 8.962], [-2.518, 0.532, 8.962], [-6.298, 0.361, 8.963], [-2.521, 4.093, 8.963], [-0.631, 4.008, 11.139], [-4.408, 0.447, 11.139], [-0.632, 0.447, 11.142], [-4.408, 4.008, 11.141], [-6.296, 2.184, 11.136], [-6.296, 5.744, 11.136], [-2.52, 5.832, 11.136], [-2.52, 2.271, 11.136], [-2.519, 0.45, 13.328], [-6.295, 0.443, 13.328], [-2.519, 4.01, 13.328], [-6.295, 4.004, 13.328], [-4.407, 5.788, 13.377], [-0.63, 5.787, 13.377], [-4.407, 2.227, 13.377], [-0.63, 2.227, 13.377], [-2.519, 5.786, 15.601], [-6.295, 5.789, 15.601], [-2.519, 2.226, 15.601], [-6.295, 2.228, 15.601], [-4.407, 0.445, 15.578], [-0.63, 0.448, 15.578], [-4.407, 4.006, 15.578], [-0.63, 4.008, 15.578], [-4.407, 5.79, 17.851], [-0.63, 5.784, 17.851], [-4.407, 2.23, 17.851], [-0.63, 2.224, 17.851], [-6.295, 4.007, 17.802], [-2.519, 4.007, 17.802], [-6.295, 0.446, 17.802], [-2.519, 0.446, 17.802]]}}, {"contact_face": "(101)", "contact_strains_percent": [2.0, -2.4], "area_angstrom2": 35.9, "formula": "C104Ga22Nb8", "electron_barrier_eV": 4.06, "hole_barrier_eV": 1.23, "interface_energy_J_per_m2": 3.85, "k_mesh": [6, 4, 1], "largest_force_eV_per_angstrom": 0.608, "relaxation_settled": false, "thickest_mixed_layer_angstrom": 0.0, "contact_atoms": 30, "contact_atoms_over_3.6_angstrom_from_the_semiconductors": 18, "structure_from_the_learned_potential": {"lattice_angstrom": [[-5.035, 0.0, 0.0], [-2.518, -7.121, 0.0], [1.803, 0.297, 30.036]], "species": ["Ga", "Ga", "Ga", "Ga", "Nb", "Nb", "Ga", "Ga", "C", "C", "C", "C", "C", "C", "C", "C", "C", "C", "C", "C", "C", "C", "C", "C", "C", "C", "C", "C", "C", "C", "C", "C", "C", "C", "C", "C", "C", "C", "C", "C", "C", "C", "C", "C", "C", "C", "C", "C", "C", "C", "C", "C", "C", "C", "C", "C", "C", "C", "C", "C", "C", "C", "C", "C", "C", "C", "C", "C", "C", "C", "C", "C", "C", "C", "C", "C", "C", "C", "C", "C", "C", "C", "C", "C", "C", "C", "C", "C", "C", "C", "C", "C", "C", "C", "C", "C", "C", "C", "C", "C", "C", "C", "C", "C", "C", "C", "C", "C", "C", "C", "C", "C", "Ga", "Ga", "Nb", "Nb", "Ga", "Ga", "Ga", "Ga", "Ga", "Ga", "Nb", "Nb", "Ga", "Ga", "Ga", "Ga", "Ga", "Ga", "Nb", "Nb", "Ga", "Ga"], "cartesian_positions_angstrom": [[-3.35, -3.942, -10.83], [-1.81, -0.309, -10.714], [-5.725, -4.799, -10.203], [-4.41, -1.167, -9.964], [-2.296, -2.554, -8.798], [-2.692, -5.851, -8.752], [-5.239, -6.689, -8.399], [-4.795, -3.177, -8.362], [-5.022, -0.86, -6.954], [-2.508, -0.957, -6.942], [-2.498, -4.466, -6.943], [-1.22, -1.746, -6.922], [-3.77, -1.757, -6.906], [-6.289, -5.309, -6.896], [-3.772, -5.307, -6.876], [-5.023, -4.474, -6.873], [-2.504, -3.542, -5.692], [-5.024, 0.006, -5.675], [-5.028, -7.116, -5.676], [-1.237, -2.672, -5.671], [-6.29, -6.242, -5.669], [-3.769, -2.679, -5.659], [-3.766, -6.244, -5.668], [-5.025, -3.558, -5.652], [-2.516, -0.892, -4.409], [-6.294, -5.342, -4.404], [-2.521, -4.454, -4.411], [-1.253, -1.78, -4.404], [-3.774, -1.779, -4.401], [-5.03, -0.893, -4.404], [-5.036, -4.45, -4.4], [-3.779, -5.348, -4.402], [-5.036, -3.561, -3.147], [-6.294, -6.231, -3.147], [-2.518, -3.561, -3.147], [-3.777, -6.231, -3.147], [-2.518, 0.0, -3.147], [-3.777, -2.67, -3.147], [0.0, 0.0, -3.147], [-1.259, -2.67, -3.147], [-3.777, -1.78, -1.888], [-5.036, -4.451, -1.888], [-1.259, -1.78, -1.888], [-2.518, -4.451, -1.888], [-3.777, -5.341, -1.888], [-2.518, -0.89, -1.888], [-6.294, -5.341, -1.888], [-5.036, -0.89, -1.888], [-2.518, 0.0, -0.629], [-3.777, -2.67, -0.629], [0.0, 0.0, -0.629], [-1.259, -2.67, -0.629], [-2.518, -3.561, -0.629], [-3.777, -6.231, -0.629], [-5.036, -3.561, -0.629], [-6.294, -6.231, -0.629], [-3.777, -5.341, 0.629], [-2.518, -0.89, 0.629], [-6.294, -5.341, 0.629], [-5.036, -0.89, 0.629], [-1.259, -1.78, 0.629], [-2.518, -4.451, 0.629], [-3.777, -1.78, 0.629], [-5.036, -4.451, 0.629], [-2.518, -3.561, 1.888], [-3.777, -6.231, 1.888], [-5.036, -3.561, 1.888], [-6.294, -6.231, 1.888], [0.0, 0.0, 1.888], [-1.259, -2.67, 1.888], [-2.518, 0.0, 1.888], [-3.777, -2.67, 1.888], [-1.259, -1.78, 3.147], [-2.518, -4.451, 3.147], [-3.777, -1.78, 3.147], [-5.036, -4.451, 3.147], [-6.294, -5.341, 3.147], [-5.036, -0.89, 3.147], [-3.777, -5.341, 3.147], [-2.518, -0.89, 3.147], [-3.77, -6.232, 4.399], [-2.514, -7.124, 4.407], [-3.774, -2.674, 4.407], [-5.032, -7.117, 4.404], [-5.032, -3.562, 4.404], [-2.512, -3.559, 4.407], [-1.253, -2.672, 4.402], [-6.291, -6.23, 4.409], [-3.771, -5.339, 5.652], [-3.784, -1.783, 5.669], [-2.523, -0.894, 5.663], [-5.043, -0.897, 5.666], [-2.514, -4.447, 5.668], [-5.032, -4.446, 5.665], [-1.265, -1.784, 5.665], [-6.293, -5.337, 5.675], [-3.774, -6.234, 6.903], [-5.029, -7.114, 6.927], [-3.779, -2.678, 6.935], [-5.042, -3.549, 6.932], [-2.532, -7.122, 6.932], [-2.517, -3.552, 6.935], [-1.266, -2.676, 6.938], [-6.296, -6.257, 6.946], [-3.779, -5.322, 8.126], [-5.027, -4.487, 8.136], [-2.512, -4.488, 8.156], [-2.52, -0.915, 8.17], [-5.064, -0.925, 8.184], [-3.78, -1.718, 8.202], [-6.3, -5.334, 8.199], [-1.265, -1.809, 8.213], [-3.992, -6.614, 9.621], [-3.572, -3.104, 9.657], [-6.119, -3.926, 10.006], [-3.971, -0.098, 10.042], [-1.885, -1.498, 11.233], [-3.08, -4.976, 11.464], [-4.483, -2.352, 11.975], [-5.446, -5.847, 12.09], [-2.993, -7.08, 13.059], [-1.723, -3.452, 13.033], [-2.988, -0.926, 13.84], [-4.174, -4.446, 13.966], [-6.661, -5.494, 14.745], [-5.424, -1.958, 14.81], [-4.148, -6.574, 15.63], [-2.848, -2.922, 15.669], [-4.096, -0.412, 16.486], [-5.376, -3.997, 16.553], [-1.498, -1.445, 17.464], [-2.828, -5.05, 17.336], [-5.276, -6.04, 18.266], [-4.01, -2.409, 18.239]]}, "structure_relaxed_in_r2scan": {"lattice_angstrom": [[-5.035, 0.0, 0.0], [-2.518, -7.121, 0.0], [1.482, -0.129, 29.948]], "species": ["Ga", "Ga", "Ga", "Ga", "Nb", "Nb", "Ga", "Ga", "C", "C", "C", "C", "C", "C", "C", "C", "C", "C", "C", "C", "C", "C", "C", "C", "C", "C", "C", "C", "C", "C", "C", "C", "C", "C", "C", "C", "C", "C", "C", "C", "C", "C", "C", "C", "C", "C", "C", "C", "C", "C", "C", "C", "C", "C", "C", "C", "C", "C", "C", "C", "C", "C", "C", "C", "C", "C", "C", "C", "C", "C", "C", "C", "C", "C", "C", "C", "C", "C", "C", "C", "C", "C", "C", "C", "C", "C", "C", "C", "C", "C", "C", "C", "C", "C", "C", "C", "C", "C", "C", "C", "C", "C", "C", "C", "C", "C", "C", "C", "C", "C", "C", "C", "Ga", "Ga", "Nb", "Nb", "Ga", "Ga", "Ga", "Ga", "Ga", "Ga", "Nb", "Nb", "Ga", "Ga", "Ga", "Ga", "Ga", "Ga", "Nb", "Nb", "Ga", "Ga"], "cartesian_positions_angstrom": [[-3.16, -3.571, -10.748], [-1.789, -0.016, -10.806], [-5.617, -4.591, -10.102], [-4.358, -1.023, -9.981], [-1.899, -2.0, -9.005], [-2.833, -5.657, -8.922], [-5.37, -6.603, -8.381], [-4.482, -3.15, -8.324], [-5.049, -0.943, -6.867], [-2.534, -0.954, -6.9], [-2.53, -4.535, -6.886], [-1.26, -1.756, -6.901], [-3.8, -1.768, -6.892], [-6.29, -5.3, -6.908], [-3.78, -5.328, -6.871], [-5.02, -4.459, -6.872], [-2.53, -3.552, -5.698], [-5.039, -0.001, -5.69], [-5.042, -7.123, -5.673], [-1.269, -2.695, -5.68], [-6.302, -6.25, -5.685], [-3.796, -2.691, -5.65], [-3.779, -6.263, -5.679], [-5.05, -3.575, -5.648], [-2.516, -0.898, -4.404], [-6.288, -5.352, -4.42], [-2.513, -4.465, -4.409], [-1.262, -1.79, -4.415], [-3.777, -1.776, -4.405], [-5.04, -0.896, -4.404], [-5.036, -4.456, -4.389], [-3.777, -5.353, -4.416], [-5.036, -3.561, -3.147], [-6.294, -6.231, -3.147], [-2.518, -3.561, -3.147], [-3.777, -6.231, -3.147], [-2.518, 0.0, -3.147], [-3.777, -2.67, -3.147], [0.0, 0.0, -3.147], [-1.259, -2.67, -3.147], [-3.777, -1.78, -1.888], [-5.036, -4.451, -1.888], [-1.259, -1.78, -1.888], [-2.518, -4.451, -1.888], [-3.777, -5.341, -1.888], [-2.518, -0.89, -1.888], [-6.294, -5.341, -1.888], [-5.036, -0.89, -1.888], [-2.518, 0.0, -0.629], [-3.777, -2.67, -0.629], [0.0, 0.0, -0.629], [-1.259, -2.67, -0.629], [-2.518, -3.561, -0.629], [-3.777, -6.231, -0.629], [-5.036, -3.561, -0.629], [-6.294, -6.231, -0.629], [-3.777, -5.341, 0.629], [-2.518, -0.89, 0.629], [-6.294, -5.341, 0.629], [-5.036, -0.89, 0.629], [-1.259, -1.78, 0.629], [-2.518, -4.451, 0.629], [-3.777, -1.78, 0.629], [-5.036, -4.451, 0.629], [-2.518, -3.561, 1.888], [-3.777, -6.231, 1.888], [-5.036, -3.561, 1.888], [-6.294, -6.231, 1.888], [0.0, 0.0, 1.888], [-1.259, -2.67, 1.888], [-2.518, 0.0, 1.888], [-3.777, -2.67, 1.888], [-1.259, -1.78, 3.147], [-2.518, -4.451, 3.147], [-3.777, -1.78, 3.147], [-5.036, -4.451, 3.147], [-6.294, -5.341, 3.147], [-5.036, -0.89, 3.147], [-3.777, -5.341, 3.147], [-2.518, -0.89, 3.147], [-3.79, -6.229, 4.403], [-2.53, -7.122, 4.41], [-3.792, -2.675, 4.405], [-5.048, -7.122, 4.407], [-5.049, -3.565, 4.406], [-2.526, -3.555, 4.403], [-1.266, -2.67, 4.408], [-6.306, -6.23, 4.413], [-3.781, -5.337, 5.652], [-3.775, -1.788, 5.67], [-2.524, -0.898, 5.662], [-5.033, -0.899, 5.67], [-2.528, -4.447, 5.662], [-5.045, -4.453, 5.663], [-1.264, -1.779, 5.667], [-6.309, -5.334, 5.677], [-3.776, -6.24, 6.895], [-5.034, -7.12, 6.92], [-3.781, -2.683, 6.937], [-5.037, -3.552, 6.931], [-2.518, -7.118, 6.936], [-2.522, -3.558, 6.933], [-1.261, -2.69, 6.936], [-6.295, -6.253, 6.959], [-3.797, -5.34, 8.114], [-5.039, -4.476, 8.129], [-2.527, -4.499, 8.162], [-2.495, -0.928, 8.157], [-5.042, -0.935, 8.161], [-3.765, -1.73, 8.166], [-6.289, -5.272, 8.145], [-1.244, -1.773, 8.14], [-4.275, -6.646, 9.579], [-3.418, -3.176, 9.642], [-5.964, -4.082, 10.161], [-4.325, -0.606, 10.238], [-1.896, -1.621, 11.232], [-3.144, -5.169, 11.356], [-4.47, -2.608, 12.05], [-5.589, -6.171, 11.997], [-3.081, -7.246, 13.009], [-1.868, -3.616, 13.036], [-3.079, -1.106, 13.849], [-4.343, -4.66, 13.843], [-6.808, -5.683, 14.707], [-5.557, -2.134, 14.744], [-4.258, -6.724, 15.587], [-3.028, -3.153, 15.61], [-4.242, -0.626, 16.454], [-5.51, -4.198, 16.49], [-1.687, -1.652, 17.339], [-2.936, -5.218, 17.352], [-5.414, -6.266, 18.165], [-4.199, -2.637, 18.189]]}}], "notes_on_the_results": {"notes": ["the relaxation of cell 3 stopped before it had settled, so those values aren't a fully relaxed interface's", "the search could add or remove atoms at the chemical potentials given, as if from a reservoir, and the interface energy includes what that gained; had the two crystals been their only source, with pure elements left over, the same cells would give 3.89 J/m², or less if those elements reacted in turn"]}, "run_times": ["structure search with the learned potential PET-MAD, 3 runs (134 to 224 atoms): 709 to 1,599 s each on 16 vCPUs (AMD EPYC).", "r²SCAN relaxation in our DFT code, 3 runs (134 to 224 atoms): 326 to 730 s each on 16 vCPUs (AMD EPYC).", "r²SCAN single point in our DFT code (212 atoms): 648 s on 16 vCPUs (AMD EPYC).", "r²SCAN single point in our DFT code, 2 runs (134 to 224 atoms): 52 to 205 s each on 16 vCPUs (AMD EPYC)."]}